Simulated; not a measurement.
{"formula": "BaZr(BO3)2", "space_group": "R-3", "property": "refractive index and optical absorption", "method": {"name": "r²SCAN by independent particles, moved to HSE06's gap, without excitons, local fields, phonons or spin–orbit coupling", "program": "dft", "known_error": "In our tests on 54 crystals with direct gaps over 1.2 eV, it missed the refractive index measured below the gap by 3% on average, while Abbe numbers were about a quarter too high, and absorption near the edge was often only half the measured."}, "notes": ["The onsets share the error of HSE06's gap. In our tests on 19 crystals other than halides to which it gave over 6 eV, HSE06 missed the measured gap, mostly an edge of absorption, by 0.65 eV on average, and was usually too narrow.", "Coordinates of k are in the reciprocal axes of the conventional cell.", "The remaining notes are on the crystal's structure and ground state.", "The gap in r²SCAN is typically 20 to 30% too narrow, by our tests."], "values": {"refractive_index_at_long_wavelengths": 1.77, "electronic_permittivity": 3.13, "refractive_index_at_589_nm": 1.79, "refractive_index_at_589_nm_by_polarisation": {"across c": 1.82, "along c": 1.73}, "birefringence_at_long_wavelengths": 0.081, "birefringence_at_589_nm": 0.086, "abbe_number": 50, "onset_of_direct_absorption_at_1_per_μm_eV": 6.5, "onset_above_band_gap_eV": 0.45, "onset_of_direct_absorption_at_10_per_μm_eV": 6.67, "direct_absorption_at_589_nm_per_μm": 0, "efficiency_of_an_ideal_solar_cell_0.5_μm_thick_by_direct_absorption_percent": 0.0}, "structure": {"cell": {"a": 5.182, "c": 16.957}, "sites": [["Ba", "3a", 0, 0, 0], ["Zr", "3b", 0, 0, 0.5], ["B", "6c", 0, 0, 0.2384], ["O", "18f", 0.0345, 0.4619, 0.9066]], "relaxed_in": "r²SCAN", "starting_structure": "a calculated one from the Alexandria database"}, "ground_state": {"method": "r²SCAN", "program": "dft", "energy_above_hull_meV_per_atom": 0, "magnetic_order": "none"}, "notes_on_the_results": {"notes": ["Every transition is moved up by 1.18 eV, which makes the least direct gap 6.06 eV, as in HSE06. That is also its band gap.", "The transition across r²SCAN's least direct gap, at the zone-boundary point k = (0, 0, 1.5), is forbidden or nearly so: its Kane energy 2|p|²/m is under 0.01 eV. The first transition at that point whose mean Kane energy is 1 eV or more lies 0.77 eV higher.", "Direct absorption that is under 1 per μm, but can still matter in a thick piece, begins at the least direct gap of 6.06 eV.", "Some polarisation reaches 1 per μm at 6.48 eV, and at 6.59 eV all of them do, a spread of 0.11 eV. By axis, it is first reached at 6.48 eV across c and 6.59 eV along c.", "Up to 13 eV, the mean ε₂, smoothed, has peaks of 2.3 at 7.0 eV, 4.2 at 7.9 eV and 4.0 at 11.4 eV."]}, "run_times": {"this_property": ["HSE06 single point with band energies (10 atoms, 50 k-points, bands at 2 k-points): 9 s on 16 vCPUs (AMD EPYC).", "r²SCAN single point with independent-particle optics, 2 runs (10 atoms, 196 k-points): 9 s (1 k-point for the optics, 29 empty bands) and 2.8 min (40 empty bands) on 4 vCPUs (AMD EPYC).", "Together these used 14 vCPU-minutes."]}}